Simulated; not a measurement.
{"formula": "RbZn2(HPO4)(PO4)", "space_group": "P-1", "property": "point defect", "of": {"defect": "interstitial Zn"}, "method": {"name": "DD-RSH-CAM supercell at one k-point, with the atoms held where r²SCAN left them after a search in PBEsol, and corrected for its size", "program": "VASP 6.6.1, with our DFT code for the band gap and the permittivities, and pydefect 0.10.1 for the correction"}, "notes": ["Charges from +2 to 0 were calculated, in a supercell of 84 atoms whose images lie 11.4 Å apart. There, at one mean-value k-point, away from Γ, VASP relaxed seven defect structures with PBEsol, and then, with r²SCAN, the best at each charge that the defect held. A relaxation stops, often at its first step in the second functional, once it is predicted to gain under 4 meV more in the first or 8 meV in the second, and that gain is counted. One that runs out of steps may have up to 50 meV left. The size correction (after Kumagai and Oba) uses a static permittivity of 5.0 to 5.9 by axis.", "Only its likeliest places were calculated, so a lower one may have been missed. Only the nearest neighbours are listed, so longer bonds may be left out.", "In our tests on nine oxides of Zn, Cd or main-group metals, DD-RSH-CAM's gap was always wider than the measured one, by 0.7 eV on average. So this gap may be too wide, and levels may lie nearer one edge or both than is given.", "The remaining notes are on the crystal's structure and ground state.", "The gap in r²SCAN is typically 20 to 30% too narrow, by our tests."], "caution": "Some of these results are doubtful; see the notes after them.", "structure": {"cell": {"a": 5.237, "b": 8.87, "c": 9.76, "alpha": 75.36, "beta": 77.3, "gamma": 73.74}, "sites": [["Rb", "2i", 0.2079, 0.2064, 0.3213], ["Zn", "2i", 0.1144, 0.1166, 0.7734], ["Zn", "2i", 0.3094, 0.3887, 0.8883], ["H", "2i", 0.44, 0.5797, 0.5963], ["P", "2i", 0.17, 0.7443, 0.9506], ["P", "2i", 0.3876, 0.7471, 0.3862], ["O", "2i", 0.0282, 0.2686, 0.9021], ["O", "2i", 0.0706, 0.9046, 0.8528], ["O", "2i", 0.0849, 0.7971, 0.3863], ["O", "2i", 0.1475, 0.6116, 0.8823], ["O", "2i", 0.4285, 0.6951, 0.5493], ["O", "2i", 0.4557, 0.7265, 0.9757], ["O", "2i", 0.4732, 0.3983, 0.6844], ["O", "2i", 0.4834, 0.1119, 0.6801]], "relaxed_in": "r²SCAN", "starting_structure": "a measured one from the Crystallography Open Database"}, "values": {"host_band_gap_eV": 9.15, "stable_charges": [2, 0], "further_charges_may_be_stable": true, "transition_levels": [{"charges": "+2/0", "above_valence_band_eV": 5.27, "below_conduction_band_eV": 3.88}]}, "ground_state": {"method": "r²SCAN", "program": "our DFT code", "energy_above_hull_meV_per_atom": 0, "magnetic_order": "none"}, "notes_on_the_results": {"notes": ["VASP then ran DD-RSH-CAM on three of the defect's structures and on the perfect cell, with the atoms held. Those are the states that were stable in r²SCAN or might become so, and the hybrid hasn't tested any other charge. The valence-band top is the perfect cell's highest level, moved by r²SCAN's step from its k-point to the true top, and the gap of 9.1 eV is DD-RSH-CAM's by our DFT code. DD-RSH-CAM's share of exact exchange falls from 100% at short range to 42% at long range, which is the inverse of the crystal's electronic permittivity, and is half way between at 0.4 Å.", "As the Fermi level rises through the gap, the defect's charge goes from +2 to 0. (+2/0) lies 5.27 eV above the valence-band top and 3.88 eV below the conduction-band bottom. It takes more than one electron at once, but there the charge +1 lies 0.05 eV higher, so near that a negative U isn't shown. No negative state was found to be stable in the gap.", "Counting from the valence-band top, the study from r²SCAN's energies, in HSE06's gap of 6.0 eV, has (+2/0) at 2.97 eV. That puts (+2/0) 2.99 eV below HSE06's conduction-band bottom.", "At a charge of +2, it has 4 O at 1.92 to 2.06 Å. At a charge of 0, it has 4 H at 2.86 to 3.04 Å, 10 O at 2.88 to 3.41 Å, 4 P at 3.30 to 3.60 Å, 2 Rb at 3.35 to 3.40 Å and 2 Zn at 3.66 to 3.78 Å.", "At a charge of +2, DD-RSH-CAM leaves a force of 1.8 eV/Å, net of any in the perfect cell, on an atom, so that state might gain up to some tenths of an eV by relaxing.", "No run was made at a negative charge, since the search stops where PBEsol shows no level of the defect's own for more electrons, so such a state isn't ruled out."], "on_the_method": {"known_error": "This sort of defect wasn't checked systematically, but donors' levels deeper than 0.1 eV were 0.4 eV from measured ones on average, and anion vacancies' 0.2 eV."}}, "run_times": {"this_property": ["Our DFT code, r²SCAN DFPT permittivity and Born charges with their ground state (28 atoms, 24 k-points, further k-points of its own for the field's response): 36 s on 16 vCPUs (Intel Xeon).", "Our DFT code, RPA@r²SCAN dielectric matrix at one q-point with its ground state (28 atoms, 2 k-points, 1,734 empty bands, 150 eV screening cutoff): 86 s on 16 vCPUs (Intel Xeon).", "Our DFT code, DD-RSH-CAM single point (28 atoms, 18 k-points): 2.4 min on 16 vCPUs (AMD EPYC).", "Our DFT code, DD-RSH-CAM's screened stand-in single point with band energies (28 atoms, 18 k-points, bands at 1 k-point): 2.8 min on 16 vCPUs (AMD EPYC).", "Our DFT code, r²SCAN single point (28 atoms, 24 k-points): 17 s on 4 vCPUs (AMD EPYC).", "Our DFT code, HSE06 single point with band energies (28 atoms, 18 k-points, bands at 1 k-point): 3.2 min on 16 vCPUs (AMD EPYC).", "Our DFT code, r²SCAN single point with band energies (28 atoms, 56 k-points, bands at 4 k-points): 9 s on 16 vCPUs (AMD EPYC).", "Our DFT code, r²SCAN DFPT Γ-point phonons, permittivity and Born charges with their ground state (28 atoms, 24 k-points, further k-points of its own for the field's response): 86 s on 16 vCPUs (AMD EPYC).", "pydefect, finite-size charge corrections, 9 runs: 2 to 3 s each on 4 vCPUs (AMD EPYC), summing to 24 s.", "Its runs, timed or not, include those on the perfect crystal, and the semilocal search for the defect's structures."]}}